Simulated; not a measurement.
{"formula": "C3H9AsN6O4", "space_group": "P-1", "property": "orbital make-up of the electronic states", "method": {"name": "r²SCAN+rVV10, with Löwdin's projections of the states", "program": "our DFT code", "known_error": "In our tests on 61 crystals, our DFT code and VASP agreed within 0.05 eV on a centre and 1 point on a share nine times in ten, but another choice of orbitals often changes a share by 10 to 60% of itself, and typically moves a centre by 0.1 eV, or by 0.3 for an early metal's d and 0.7 for a metal's p."}, "notes": ["Our DFT code projects the states on free atoms' orbitals, made orthogonal by Löwdin's method, and our own script averages over energy, so counts and shares are approximate.", "A shell's centre is the mean energy of the middle 80% of its filled states, over all its element's atoms, and its marks are the means around their 10% and 90% points. Its count includes its share of the bonds, so a formally empty shell has one too.", "Energies are from the valence-band top, and states are counted down to −12 eV, or −17 for As 4s. A shell may have gaps between its marks, so its centre is a mean and needn't be a level. Weight in a distant band can pull a mark far out, and the centre too.", "The shares of the highest filled and the lowest empty state are means over any states that are degenerate with them. Those within 0.3 eV can differ, since a flatter band nearby can outweigh that state.", "The rest of the states lies in shells that aren't named, such as most elements' outer s, or in no orbital, as between the atoms.", "The remaining notes are on the crystal's structure and ground state.", "In a crystal of molecules, the gap in r²SCAN+rVV10 was typically 35 to 45% narrower than by G₀W₀ in our tests."], "caution": "Some of these results are doubtful; see the notes after them.", "structure": {"cell": {"a": 4.651, "b": 9.163, "c": 10.312, "alpha": 82.2, "beta": 87.79, "gamma": 82}, "sites": [["C", "2i", 0.0785, 0.3313, 0.3769], ["C", "2i", 0.057, 0.8699, 0.7152], ["C", "2i", 0.2353, 0.8148, 0.5167], ["H", "2i", -0.0608, 0.9049, 0.9018], ["H", "2i", 0.1884, 0.5244, 0.4248], ["H", "2i", 0.1521, 0.7463, 0.127], ["H", "2i", 0.1469, 0.0316, 0.8192], ["H", "2i", 0.2473, 0.2673, 0.2009], ["H", "2i", 0.3083, 0.4804, 0.2739], ["H", "2i", 0.2994, 0.5672, 0.8897], ["H", "2i", 0.3949, 0.7905, 0.3342], ["H", "2i", 0.4805, 0.0666, 0.5942], ["As", "2i", 0.3662, 0.3188, 0.9367], ["O", "2i", 0.1451, 0.1925, 0.9306], ["O", "2i", 0.1847, 0.4871, 0.8699], ["O", "2i", 0.345, 0.708, 0.1724], ["O", "2i", 0.4874, 0.3212, 0.0862], ["N", "2i", 0.105, 0.2437, 0.2795], ["N", "2i", 0.0276, 0.948, 0.815], ["N", "2i", 0.0892, 0.6967, 0.5187], ["N", "2i", 0.2334, 0.4439, 0.3642], ["N", "2i", 0.2303, 0.9018, 0.6132], ["N", "2i", 0.4021, 0.8464, 0.4123]], "relaxed_in": "r²SCAN+rVV10", "starting_structure": "a calculated one from the Materials Cloud three-dimensional crystals database, as copied in the data set Massive Atomic Diversity"}, "values": {"filled_shells": {"C 2p": {"electrons_per_atom": 1.9, "centre_eV": -6.39, "lower_mark_eV": -10.2, "upper_mark_eV": -3.6}, "H 1s": {"electrons_per_atom": 0.5, "centre_eV": -7.32, "lower_mark_eV": -10.5, "upper_mark_eV": -5.2}, "As 4s": {"electrons_per_atom": 0.6, "centre_eV": -9.2, "lower_mark_eV": -9.9, "upper_mark_eV": -6.2}, "As 4p": {"electrons_per_atom": 1.2, "centre_eV": -5.1, "lower_mark_eV": -7.4, "upper_mark_eV": -2.9}, "O 2p": {"electrons_per_atom": 5.0, "centre_eV": -2.92, "lower_mark_eV": -7.2, "upper_mark_eV": -1.1}, "N 2p": {"electrons_per_atom": 4.0, "centre_eV": -4.62, "lower_mark_eV": -10.1, "upper_mark_eV": -0.4}}, "shares_within_0.3_eV_of_the_valence_band_top_percent": {"N 2p": 95, "O 2p": 2, "C 2p": 1, "the rest": 2}, "shares_within_0.3_eV_of_the_conduction_band_bottom_percent": {"C 2p": 42, "N 2p": 30, "H 1s": 6, "As 4s": 5, "O 2p": 4, "the rest": 13}, "shares_of_the_highest_filled_state_percent": {"N 2p": 95, "O 2p": 2, "C 2p": 1, "the rest": 2}, "shares_of_the_lowest_empty_state_percent": {"H 1s": 29, "As 4s": 23, "O 2p": 17, "N 2p": 1, "the rest": 29}}, "ground_state": {"method": "r²SCAN+rVV10", "program": "our DFT code", "energy_above_hull_meV_per_atom": 53, "magnetic_order": "none"}, "notes_on_the_results": {"notes": ["What a shell has below the lowest energy that is counted, as in the 2s bands of N, O and F, is left out, so its count can be short. That limit may run through a band here, so the marks and centres of C 2p, H 1s and N 2p may depend on it.", "The remaining notes are on the crystal's structure and ground state.", "The crystal's relaxation moved far from the starting structure."]}, "run_times": {"this_property": ["Our DFT code, r²SCAN+rVV10 single point with density of states (46 atoms, 54 k-points, 504-point k-mesh for the density of states): 1.7 min on 16 vCPUs (AMD EPYC)."]}}